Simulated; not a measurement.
{"formula": "Rb3Pb2NpSe6", "space_group": "C2/m", "property": "magnetic ground state among collinear orders", "method": {"name": "r²SCAN+rVV10", "program": "dft", "known_error": "On compounds of Ce, Yb and the actinides in our tests, it told rightly whether a magnet has a net moment or is an antiferromagnet in 29 of 41, and gave moments to 30 of 43 that have no magnetic order."}, "notes": ["The moments are spins alone, and a site's is that within a sphere whose radius is about 0.4 of its atom's shortest bond.", "A label such as Se1 counts that element's sites, in the structure's order.", "The values with spin–orbit coupling rest on a further run, with no atom moved and the spins started along c. All the others leave it out. A small change in an actinide's spin doesn't show that the coupling matters little.", "A partly filled 5f shell has several states in r²SCAN, and a calculation can end in one that is up to 0.1 eV per atom above the lowest, with another gap and another ranking of the magnetic orders.", "The moments on neptunium are the spins alone, without the orbital moment, which opposes the spin and is usually as large or larger. The real moments on neptunium, and their order, may be quite different, or they may vanish.", "r²SCAN+rVV10 can give a metal moments that are too large, or that the real one lacks, and can choose the wrong order."], "caution": "Some of these results are doubtful; see the notes after them.", "structure": {"cell": {"a": 7.52, "b": 13.012, "c": 8.216, "beta": 107.68}, "sites": [["Rb", "2a", 0, 0, 0], ["Rb", "4g", 0, 0.3246, 0], ["Pb", "4h", 0, 0.1654, 0.5], ["Np", "2d", 0, 0.5, 0.5], ["Se", "4i", 0.2579, 0, 0.7041], ["Se", "8j", 0.2223, 0.3442, 0.7006]], "relaxed_in": "r²SCAN+rVV10", "starting_structure": "a calculated one from the Alexandria database"}, "values": {"magnetic_order": "ferromagnetic", "kind_of_order_is_decided_in_this_method": false, "net_moment_μB_per_formula_unit": 2.18, "magnetisation_T": 0.066, "site_moments_μB": {"Pb": -0.03, "Np": 2.92, "Se1": -0.11, "Se2": -0.11}, "spin_polarisation_at_fermi_level_percent": -19, "with_spin_orbit": {"sizes_of_spin_moments_μB": {"Np": 2.76}, "net_spin_moment_μB_per_formula_unit": 2.47}, "without_it_on_the_same_k_points": {"sizes_of_spin_moments_μB": {"Np": 2.97}, "net_spin_moment_μB_per_formula_unit": 2.71}, "list_of_orders_from_another_structure_or_filling": [{"order": "parallel spins", "energy_meV_per_magnetic_atom": 0}, {"order": "spins opposed in half of the Np–Np pairs at 7.57 Å and none at 8.16 Å", "energy_meV_per_magnetic_atom": 9.4}, {"order": "spins opposed in all of the Np–Np pairs at 7.57 Å and all at 8.16 Å", "energy_meV_per_magnetic_atom": 11.9}, {"order": "spins opposed in all of the Np–Np pairs at 7.57 Å and none at 8.16 Å", "energy_meV_per_magnetic_atom": 12.6}]}, "ground_state": {"method": "r²SCAN+rVV10", "program": "dft", "energy_above_hull_meV_per_atom": 0}, "notes_on_the_results": {"notes": ["By their coarse meshes of k-points, the list's energies can be several meV off.", "The runs in the list of orders had another structure, spin state or filling of the orbitals than the ground state, so their energies don't measure the coupling of its spins.", "The polarisation is averaged over about 0.1 eV, and is negative since it favours the minority spin.", "The magnetic order is undecided, since the lowest states are too close to rank with confidence. One of them has opposed spins and no net moment, and the values are for another.", "This is the lowest state found from eight collinear starts. The list's distances and energies, per Np, are from rougher runs with fewer k-points, on the structure to which parallel spins first relaxed. With the two compared states relaxed and with the full k-points, the best other state lies 0.1 meV per Np higher. The list leaves out further states, from +14.1 up.", "Parallel spins gain 119 meV per Np by a distortion that changes the crystal's symmetry, to which an opposed order led, and the comparison allows for that. Much of that gain may come from another filling of the f orbitals, and not from the atoms' moves.", "The ground state's Fermi level lies about 0.5 eV below a gap of about 0.6 eV, with 1 hole between them for every 12 atoms. It isn't a half-metal: the minority spin has a gap of 1.77 eV, but the Fermi level lies 0.09 eV below it. r²SCAN puts the filled 5f levels of neptunium too high and the empty ones too low, which can close a gap, and then makes its magnetic order and spin polarisation unreliable."]}}